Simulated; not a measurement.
{"formula": "ZnVP2O7", "space_group": "P-1", "property": "refractive index and optical absorption", "method": {"name": "r²SCAN+U by independent particles, moved to HSE06's gap, without excitons, local fields, phonons or spin–orbit coupling", "program": "dft", "known_error": "We have no test on magnets, and in our tests on 54 other crystals with direct gaps over 1.2 eV, it missed the refractive index measured below the gap by 3% on average."}, "notes": ["In a magnet one shift for all transitions is crude, and those within an ion's own shell, which colour many such crystals, are missing.", "The onsets share the error of HSE06's gap. In our tests on seven magnetic oxides of Ti or V, HSE06's gap was 0.9 to 2.2 eV wider than the measured one.", "The remaining notes are on the crystal's structure and ground state.", "In our tests on oxides, the gap in r²SCAN with a U missed measured ones by 0.5 eV on average, and was about as often too wide as too narrow.", "r²SCAN+U can choose the wrong magnetic order, or give one to a crystal that really has none."], "caution": "The crystal's structure or ground state is in some doubt; see the notes after the results.", "structure": {"cell": {"a": 5.581, "b": 6.454, "c": 7.316, "alpha": 81.7, "beta": 87.41, "gamma": 71.12}, "sites": [["Zn", "2i", 0.2471, 0.152, 0.207], ["V", "2i", 0.3372, 0.6629, 0.6507], ["P", "2i", 0.1823, 0.684, 0.0935], ["P", "2i", 0.2327, 0.1977, 0.6208], ["O", "2i", 0.0543, 0.2078, 0.4655], ["O", "2i", 0.0813, 0.2798, 0.7982], ["O", "2i", 0.1014, 0.6936, 0.8941], ["O", "2i", 0.2894, 0.8625, 0.1209], ["O", "2i", 0.3456, 0.449, 0.1685], ["O", "2i", 0.3895, 0.3507, 0.5706], ["O", "2i", 0.3998, 0.9604, 0.6831]], "relaxed_in": "r²SCAN+U (U = 1 eV on V)", "starting_structure": "a calculated one from the Alexandria database"}, "values": {"refractive_index_at_long_wavelengths": 1.71, "electronic_permittivity": 2.93, "refractive_index_at_589_nm": 1.73, "refractive_index_at_589_nm_by_polarisation": {"at 34° from c": 1.71, "at 51° from a": 1.73, "at 28° from b": 1.75}, "birefringence_at_long_wavelengths": 0.039, "birefringence_at_589_nm": 0.042, "abbe_number": 58, "onset_of_direct_absorption_at_1_per_μm_eV": 4.69, "onset_above_band_gap_eV": 1.51, "onset_of_direct_absorption_at_10_per_μm_eV": 7.66, "direct_absorption_at_589_nm_per_μm": 0, "efficiency_of_an_ideal_solar_cell_0.5_μm_thick_by_direct_absorption_percent": 0.3}, "ground_state": {"method": "r²SCAN+U", "program": "dft", "energy_above_hull_meV_per_atom": 20, "magnetic_order": "antiferromagnetic"}, "notes_on_the_results": {"notes": ["Every transition is moved up by 1.02 eV, which makes the least direct gap 3.19 eV, as in HSE06. That is also its band gap, to within 0.02 eV.", "The transition across r²SCAN+U's least direct gap, at Γ, is forbidden or nearly so: its Kane energy 2|p|²/m is under 0.01 eV. No transition at that point up to 3.0 eV higher has a mean Kane energy of 1 eV.", "Direct absorption that is under 1 per μm, but can still matter in a thick piece, begins at the least direct gap of 3.19 eV.", "Some polarisation reaches 1 per μm at 4.17 eV, and at 4.88 eV all of them do, a spread of 0.70 eV. The first polarisation lies at 38° from b and the last nearly perpendicular to the ab plane, 79° apart.", "Up to 10 eV, the mean ε₂, smoothed by 0.1 eV, has peaks of 0.18 at 5.1 eV and 0.23 at 6.0 eV.", "Sunlight (AM1.5G) offers 1.1 mA/cm² above the band gap of 3.18 eV, of which a film 500 nm thick on a mirror, with no reflection at its front, absorbs 0.1. With only the radiative loss of a perfect absorber with that gap, a film's efficiency would be 0.3%.", "The remaining notes are on the crystal's structure and ground state.", "Another structure of this formula, one from the Materials Project in space group P2_1/c, lies 6 meV per atom below the crystal."]}, "run_times": {"this_property": ["HSE06 single point with band energies (22 atoms, 36 k-points, bands at 7 k-points, spin-polarised): 63 s on 16 vCPUs (AMD EPYC).", "r²SCAN+U single point with independent-particle optics (22 atoms, 168 k-points, 84-point k-mesh for the optics, 145 bands, k·p interpolation between the k-points, spin-polarised): 92 s on 16 vCPUs (AMD EPYC).", "r²SCAN+U single point with independent-particle optics (22 atoms, 168 k-points, 1 k-point for the optics, 40 empty bands, spin-polarised): 64 s on 16 vCPUs (AMD EPYC).", "Together these used 58 vCPU-minutes."]}}